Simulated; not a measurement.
{"formula": "MgTiPd2Bi2", "space_group": "I-42d", "property": "orbital make-up of the electronic states", "method": {"name": "r²SCAN, with Löwdin's projections of the states", "program": "our DFT code", "known_error": "In our tests on 61 crystals, our DFT code and VASP agreed within 0.05 eV on a centre and 1 point on a share nine times in ten, but another choice of orbitals often changes a share by 10 to 60% of itself, and typically moves a centre by 0.1 eV, or by 0.3 for an early metal's d and 0.7 for a metal's p."}, "notes": ["Our DFT code projects the states on free atoms' orbitals, made orthogonal by Löwdin's method, and our own script averages over energy, so counts and shares are approximate.", "A shell's centre is the mean energy of the middle 80% of its filled states, over all its element's atoms, and its marks are the means around their 10% and 90% points. Its count includes its share of the bonds, so a formally empty shell has one too.", "Energies are from the valence-band top, and states are counted down to −12 eV, or −17 for Ti 3d, Bi 6s and Bi 6p. A shell may have gaps between its marks, so its centre is a mean and needn't be a level. Weight in a distant band can pull a mark far out, and the centre too.", "The shares of the highest filled and the lowest empty state are means over any states that are degenerate with them. Those within 0.3 eV can differ, since a flatter band nearby can outweigh that state.", "The rest of the states lies in shells that aren't named, such as most elements' outer s, or in no orbital, as between the atoms. At the lowest empty state it is so large that the named shells are a poor description. Most metals' empty p shells aren't projected on, so their neighbours' counts and shares take in part of that weight.", "These states are calculated without spin–orbit coupling, which would split Bi 6p, and could mix or swap the make-up of the band edges.", "The remaining notes are on the crystal's structure and ground state.", "The ground state's two gaps alone don't show whether spin–orbit coupling has inverted the bands.", "Without spin–orbit coupling, the gap in r²SCAN of a compound of Pb, Bi or Po can be far wider than the real one, as it is in PbTe and Bi₂Te₃."], "structure": {"cell": {"a": 6.358, "c": 12.828}, "sites": [["Mg", "4a", 0, 0, 0], ["Ti", "4b", 0, 0, 0.5], ["Pd", "8d", 0.2705, 0.25, 0.125], ["Bi", "8c", 0, 0, 0.2444]], "relaxed_in": "r²SCAN", "starting_structure": "a calculated one from the Open Quantum Materials Database"}, "values": {"filled_shells": {"Ti 3d": {"electrons_per_atom": 2.7, "centre_eV": -1.92, "lower_mark_eV": -4.7, "upper_mark_eV": -0.4}, "Pd 4d": {"electrons_per_atom": 9.3, "centre_eV": -3.95, "lower_mark_eV": -5.0, "upper_mark_eV": -2.6}, "Bi 6s": {"electrons_per_atom": 1.7, "centre_eV": -11.6, "lower_mark_eV": -12.1, "upper_mark_eV": -6.8}, "Bi 6p": {"electrons_per_atom": 3.9, "centre_eV": -3.31, "lower_mark_eV": -5.6, "upper_mark_eV": -1.0}}, "shares_within_0.3_eV_of_the_valence_band_top_percent": {"Ti 3d": 71, "Bi 6p": 15, "Pd 4d": 7, "Bi 6s": 1, "the rest": 7}, "shares_within_0.3_eV_of_the_conduction_band_bottom_percent": {"Ti 3d": 55, "Bi 6s": 12, "Pd 4d": 10, "Bi 6p": 5, "the rest": 18}, "shares_of_the_highest_filled_state_percent": {"Ti 3d": 87, "Pd 4d": 4, "Bi 6p": 3, "the rest": 6}, "shares_of_the_lowest_empty_state_percent": {"Bi 6s": 41, "Ti 3d": 8, "Pd 4d": 1, "the rest": 49}}, "ground_state": {"method": "r²SCAN", "program": "our DFT code", "energy_above_hull_meV_per_atom": 0, "magnetic_order": "none"}, "run_times": {"this_property": ["Our DFT code, r²SCAN single point with density of states (12 atoms, 5×5×5 k-mesh, 10×10×10 k-mesh for the density of states): 40 s on 16 vCPUs (AMD EPYC)."]}}